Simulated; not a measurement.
{"formula": "Ce3Ni6Si2", "space_group": "Im-3m", "property": "a calculation that gave no result", "of": {"calculation": "magnetocrystalline anisotropy", "settings": {"functional": "r2SCAN", "self-consistent": false}}, "method": {"name": "magnetocrystalline anisotropy, for the crystal as relaxed in r²SCAN", "program": "dft"}, "notes": ["The remaining notes are on the crystal's structure and ground state.", "r²SCAN leaves the 4f electron of trivalent Ce at the Fermi level, which can make an insulator a metal. A partly filled 4f shell has several states in r²SCAN, and a calculation can end in one that is up to 0.1 eV per atom above the lowest.", "r²SCAN can give a metal moments that are too large, or that the real one lacks, and can choose the wrong order."], "structure": {"cell": {"a": 8.77}, "sites": [["Ce", "12e", 0.2821, 0, 0], ["Ni", "24h", 0, 0.3361, 0.3361], ["Si", "8c", 0.25, 0.25, 0.25]], "relaxed_in": "r²SCAN", "starting_structure": "a measured one from the Crystallography Open Database"}, "ground_state": {"method": "r²SCAN", "program": "dft", "energy_above_hull_meV_per_atom": 26, "magnetic_order": "ferromagnetic"}, "notes_on_the_results": {"notes": ["No orbital moments are given, since the spins' response to spin–orbit coupling could not be solved. By its cubic symmetry the crystal has no anisotropy of second order."]}, "run_times": {"this_calculation": ["r²SCAN single point with force-theorem magnetic anisotropy, stopped by an error (22 atoms, 5×5×5 k-mesh, spin-polarised): 55 s on 16 vCPUs (AMD EPYC)."]}}